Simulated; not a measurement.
{"what": "Modifying a surface, as before an etch: added Cl, on bare β-Si₃N₄(10-10)", "coverage": "6 Cl atoms in the cell, which is 4.5 per nm², or 1 for each (1×1) cell of the unreconstructed face", "series": "The coverage changes, through 2, 4, 6, 8, 12 and 18 in the cell.", "method": "Plane-wave PAW DFT in our DFT code, with a smooth cutoff centred on 570 eV, a Γ-centred 2×2 mesh, a dipole correction, and Gaussian smearing of 0.02 eV, extrapolated to zero. Slabs and gases were relaxed in r²SCAN+rVV10. RPBE, rev-vdW-DF2 and HSE06 are single points on the r²SCAN+rVV10 structures and lattice, and of those only rev-vdW-DF2 has dispersion. The cell keeps the untreated lattice, so a modified layer can be strained. Energies have no zero-point, thermal or spin–orbit terms, and none is a barrier. Each slab's energy had a search for lower electronic states, spin-polarised ones included (a lighter one in HSE06). Each gas is the lowest of a few shapes, in each functional's own lowest spin, which needn't be the measured ground state.", "starting_surface": "H₁₂N₄₈Si₃₆, over 132.4 Å². The slab was cut from the bulk crystal, with six planes of Si. Its lowest layers are held at the bulk's places, and their cut bonds are capped with H. Its top was annealed with the learned potential PET-MAD-S 1.6, and r²SCAN+rVV10 then chose among several forms. This is the cleaved face, on which half of the threefold Si atoms have sunk towards a fourth N. It has states in the gap.", "search": "Basin hopping with short anneals, on the learned potentials PET-MAD-XS and PET-MAD-S (1.6), which have no spin, tried 9,217 structures, with the added atoms on the surface, in its bonds and beneath it. From the lowest, 200 more were tried on another learned potential. The lowest structures at a lower coverage (repeated at other sites) were also tried here, first on a learned potential. The surface's own atoms could move, but none was added or lost. A structure didn't count if a molecule had come off, if two like added atoms had bonded, if one lay among the held atoms, or if it stood over 6 Å above the starting top. DFT calculated 19 of them and relaxed 12, with PET-MAD-S choosing the optimiser's steps. DFT ranked them without spin, apart from the few that had a search for lower states, and then tried 4 of the others again with spin. The lowest in this cell needn't be the real surface's form, nor one that it can reach.", "known_errors": "This surface's values haven't been checked against measurements. On elemental metals, r²SCAN+rVV10 overbound 14 measured adatoms by a mean 12% of their bonds (0.41 eV), and RPBE erred by 5%. Against nine measured enthalpies of reactions among main-group gases, the bare electronic energies were off by a mean 2% (0.16 eV) in r²SCAN+rVV10, 8% in RPBE, 5% in rev-vdW-DF2 and 2% in HSE06. Against four of tungsten's fluorides, which also lack spin–orbit coupling, r²SCAN+rVV10 overbound by a mean 7% (0.9 eV). Removal energies haven't been checked against measurements, and aren't etch rates. They can jump by several eV between coverages, with how well the hole heals. Of about 1,600 whose remaining atoms another calculation also reached, a fifth were over 10% lower with the rest in its lowest known form. RPBE's removal energies can be far below the others'. In one test each on Si, TiN and HfO₂, relaxing the slabs in RPBE at its own volume raised them by 1, 5 and 19% (up to 0.65 eV), which closed under a fifth of that difference. A second search, twice as hard and from another seed, ended over 0.05 eV a cell above or below the first in 3 of 78 plain overlayers, and in 33 of 76 rebuilt layers. Those 33 differed by a median 3% of the mean reaction energy (0.04 eV), and four by over 10%. On the same structures and one k-point, VASP differed from our DFT code by a mean 0.7% in both 173 reaction energies (0.01 eV) and 100 removal energies (0.03 eV). Lower structures can still have been missed. A rebuilt layer's shift of levels depends on the structure that its search ended in, which all the methods share. In 76 such layers a second search moved it by a mean 22% (0.24 eV) in r²SCAN+rVV10, and by up to 2 eV, with a change of sign. It moved 78 plain overlayers' shifts by a mean 4%, and seven of those by 0.05 to 0.5 eV.", "lowest_structure_in_r²SCAN+rVV10": "Back bonds broken in the cell: 3. Added atoms that lie beneath a neighbour: 0. New bonds among the surface's own atoms: 2 N–N.", "reaction_energies_eV (negative is downhill)": [{"reaction": "1/2 Cl₂(g) → Cl(surface)", "mean_from_the_starting_surface": {"r²SCAN+rVV10": -2.67, "RPBE": -2.27, "rev-vdW-DF2": -2.49, "HSE06": -2.5}, "methods_on_its_sign": "they agree", "mean_from_4_to_6_in_the_cell": {"r²SCAN+rVV10": -1.61, "RPBE": -1.08, "rev-vdW-DF2": -1.41, "HSE06": -1.37}}, {"reaction": "Cl(g) → Cl(surface)", "mean_from_the_starting_surface": {"r²SCAN+rVV10": -3.98, "RPBE": -3.56, "rev-vdW-DF2": -3.91, "HSE06": -3.8}, "methods_on_its_sign": "they agree"}, {"reaction": "HCl(g) → Cl(surface) + 1/2 H₂(g)", "mean_from_the_starting_surface": {"r²SCAN+rVV10": -1.71, "RPBE": -1.36, "rev-vdW-DF2": -1.63, "HSE06": -1.52}, "methods_on_its_sign": "they agree"}], "the_modified_layer": {"about": "All in r²SCAN+rVV10, as means over each group. For the surface's own atoms, two numbers are the values before and after the modification. Bonds are judged by distance. A back bond joins two of the starting surface's atoms, other than H and terminal groups, and counts as broken once it's 25% longer or another atom has gone into it. ICOHP (more negative for a stronger covalent bond, and not a bond energy) and the bond order ICOBI come from our DFT code's own, still provisional projection, and compare only between bonds of the same elements. Bader's charges are left out where their basins are in doubt. Löwdin's depend on the projection, and show only trends.", "added_atoms": [{"atoms": "6 Cl, bonded to 1 Si", "height_over_those_Å": 1.99, "Bader_charge_e": -0.78, "Löwdin_charge_e": -0.21, "Cl–Si": {"length_Å": 2.032, "ICOHP_eV": -7.92, "ICOBI": 0.9}}], "lowest_and_highest_added_atom_over_the_starting_top_Å": [2.42, 2.6], "mean_distance_to_the_nearest_like_added_atom_Å": {"Cl": 3.0}, "the_surface's_atoms": [{"atoms": "6 Si, bonded to 1 Cl of the added atoms", "rise_Å": 0.81, "Bader_charge_e": [3.12, 3.17], "change_of_Löwdin_charge_e": -0.11, "back_bonds_an_atom": {"before": 3.5, "kept": 3.0, "broken": 0.5}, "kept_back_bonds": {"to": "N", "length_Å": [1.666, 1.734], "ICOHP_eV": [-9.27, -7.93], "ICOBI": [0.964, 0.788]}}], "broken_back_bonds_in_the_cell": 3, "the_cell's_net_and_summed_absolute_moments_μB": {"after": [-0.0, 1.9]}}, "levels_eV": {"about": "The edges are the highest filled and lowest empty levels on the mesh, from the vacuum over the top face. The whole slab's are often states of its untreated back, so the upper half's take only levels with a third or more of their weight above about the starting slab's middle, and can jump by 1 eV or more as a level crosses that share. They are a thin slab's, which may be surface states, and aren't the bulk's ionisation energy or electron affinity.", "edges": {"r²SCAN+rVV10": {"before": {"whole_slab": [-5.14, -3.24], "upper_half": [-5.14, -3.24]}, "after": {"whole_slab": [-6.83, -5.55], "upper_half": [-6.83, -5.55]}}, "HSE06": {"before": {"whole_slab": [-5.7, -2.94], "upper_half": [-5.7, -2.94]}, "after": {"whole_slab": [-7.39, -5.12], "upper_half": [-7.39, -5.12]}}}, "rise_of_the_vacuum_level_over_the_held_atoms'_potential": {"r²SCAN+rVV10": 0.17, "RPBE": 0.22, "rev-vdW-DF2": 0.14, "HSE06": 0.16}}, "other_structures": {"others_that_r²SCAN+rVV10_relaxed_to_within_0.01_to_0.2_eV_a_cell": 0, "some_with_other_sites_or_bonds (which needn't be the next lowest)": [{"r²SCAN+rVV10_energy_above_this_one_eV_a_cell": 0.23, "added_atoms": "6 Cl bonded to 1 Si. Broken bonds of the surface's own: 3. New ones: 3."}]}, "structure": {"about": "Relaxed in r²SCAN+rVV10, in Cartesian Å, and without its 36 deepest atoms.", "cell": [[11.558, 0.0, 0.0], [-1.572, 11.451, 0.0], [0.0, 0.0, 26.0]], "added": ["Cl -0.62 11.42 10.98", "Cl 3.51 7.39 10.92", "Cl 7.94 3.50 10.92", "Cl 5.34 5.00 10.83", "Cl 9.74 1.12 10.80", "Cl 0.89 8.83 10.79"], "others": ["Si -0.79 11.23 8.96", "Si 5.72 5.44 8.90", "Si 3.48 7.31 8.89", "Si 7.87 3.47 8.89", "Si 10.00 1.53 8.82", "Si 1.26 9.15 8.82", "N 7.36 5.09 8.46", "N 5.15 7.01 8.46", "N 0.13 1.29 8.42", "N 0.80 10.78 8.42", "N 4.71 10.95 8.37", "N -0.24 5.19 8.37", "N 9.44 3.06 8.31", "N 2.86 8.80 8.31", "N 2.44 6.06 8.22", "N 6.76 2.29 8.21", "N 9.73 10.06 8.20", "N 8.98 0.32 8.11", "N 0.19 7.99 8.10", "N 3.60 1.96 8.10", "N 2.55 2.87 8.09", "N 8.59 7.68 8.09", "N 7.54 8.59 8.09", "N 4.75 4.34 8.01", "Si 7.28 0.63 7.72", "Si 0.73 6.34 7.72", "Si 10.19 8.47 7.66", "Si 8.10 10.29 7.66", "Si 3.10 4.58 7.65", "Si 5.21 2.74 7.65", "Si 3.86 9.94 7.41", "Si 10.44 4.20 7.41", "Si 8.14 6.06 7.28", "Si 6.01 7.91 7.28", "Si 3.15 0.34 7.28", "Si 1.02 2.20 7.27", "N 9.28 5.13 6.39", "N 4.94 8.92 6.39", "N 2.72 10.86 6.38", "N -0.05 3.20 6.38", "N 1.96 1.12 6.32", "N 6.94 6.83 6.32", "N 10.05 8.25 5.95", "N 7.89 10.14 5.95", "N 2.88 4.42 5.95", "N 5.07 2.50 5.94", "N 7.26 0.62 5.94", "N 0.71 6.33 5.94", "Si 6.14 1.52 5.00", "Si 6.75 11.06 5.00", "Si 3.95 3.42 5.00", "Si 8.94 9.15 5.00", "Si -0.43 7.24 5.00", "Si 1.76 5.33 5.00", "Si 2.61 10.73 4.63", "Si 4.80 8.82 4.63", "Si 2.00 1.19 4.63", "Si 6.99 6.91 4.63", "Si 9.18 5.00 4.63", "Si -0.19 3.10 4.63"]}, "run_times": ["r²SCAN+rVV10 relaxation of the starting surface in our DFT code, with other functionals' single points (96 atoms): 328 s on 16 vCPUs (AMD EPYC).", "r²SCAN+rVV10 relaxations of a gas in our DFT code, with other functionals' single points, 4 runs (1 to 2 atoms): 29 to 291 s each on 8 vCPUs (AMD EPYC).", "relaxations with the treatment undone, on the learned potential PET-MAD-S (1.6): 24 s on 16 vCPUs (AMD EPYC 9755).", "HSE06 single points in our DFT code, from r²SCAN+rVV10's states (96 atoms): 635 s on 32 vCPUs (Intel Xeon).", "basin hopping on the learned potentials PET-MAD-XS and PET-MAD-S (1.6), 2 runs (102 atoms): 1,283 to 1,305 s each on 16 vCPUs (AMD EPYC).", "random changes to structures, with no calculation: 8 s on 4 vCPUs (AMD EPYC).", "relaxations with a learned potential, and not DFT, 3 runs (102 atoms): 1 to 18 s each on one shared H100.", "r²SCAN+rVV10 relaxations of a coverage's candidates in our DFT code, with other functionals' single points, 2 runs (102 atoms): 1,038 to 4,454 s each on 16 vCPUs (AMD EPYC, Intel Xeon Platinum 8259CL).", "a look for atoms to remove, on the learned potential PET-MAD-S (1.6): 1 s on 16 vCPUs (AMD EPYC 9755).", "HSE06 single points in our DFT code, from r²SCAN+rVV10's states (102 atoms): 29 s on one H100."]}